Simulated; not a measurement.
{"formula": "ZrCo6Ge6", "space_group": "P6/mmm", "property": "shifts of the vibrations at Γ with pressure", "method": {"name": "harmonic modes at Γ, from force constants by perturbation theory in r²SCAN, in cells with 2% less and more volume, with the shape and atoms relaxed", "program": "The DFT code, with our own scripts for the modes and their slopes", "known_error": "In our only test on a metal, Sb, the slope was nearly twice the measured one, while in 14 insulators without moments, half of 62 measured slopes, all under 10 cm⁻¹ per GPa, were met within 0.4."}, "notes": ["A Grüneisen parameter is −d ln ν/d ln V, and a slope is that times the frequency over the bulk modulus, both at zero pressure and 0 K.", "A line whose frequency is imaginary or zero is given no shift.", "In our tests, two codes' Grüneisen parameters differed by up to 0.15 for lines above 170 cm⁻¹, and mostly by up to 0.4 for those from 90 to 150, and none under 90 was compared. For a line near 90 cm⁻¹ that pressure softens fast, they were −5.9 and −4.4.", "A negative frequency is an imaginary one.", "The k-points can move a metal's low modes far: in our tests a denser mesh raised one by half in one metal, and made a large imaginary one real in another.", "The remaining notes are on the crystal's structure and ground state.", "r²SCAN puts the magnetic metals Cr, Fe and Co too low in energy beside many of their compounds, so one that has been made can seem unstable, most of all where that element is among its competing phases."], "caution": "Some of these results are doubtful; see the notes after them.", "structure": {"cell": {"a": 5.021, "c": 7.684}, "sites": [["Zr", "1a", 0, 0, 0], ["Co", "6i", 0.5, 0, 0.2504], ["Ge", "2c", "1/3", "2/3", 0], ["Ge", "2d", "1/3", "2/3", 0.5], ["Ge", "2e", 0, 0, 0.3404]], "relaxed_in": "r²SCAN", "starting_structure": "a measured one from the Crystallography Open Database"}, "values": {"highest_mode_slope_cm-1_per_GPa": null, "highest_mode_gruneisen_parameter": null, "least_gruneisen_parameter_of_modes_from_50_cm-1": null, "modes": [{"frequency_cm-1": -61, "symmetry": "B2g", "allowed_in": "neither Raman nor infrared", "gruneisen_parameter": null, "slope_cm-1_per_GPa": null, "kinetic_energy_and_motion": "Co 100%"}, {"frequency_cm-1": -34, "symmetry": "B1u", "allowed_in": "neither Raman nor infrared", "gruneisen_parameter": null, "slope_cm-1_per_GPa": null, "kinetic_energy_and_motion": "Co 100%"}, {"frequency_cm-1": 106, "symmetry": "E1u", "allowed_in": "infrared", "gruneisen_parameter": null, "slope_cm-1_per_GPa": null, "kinetic_energy_and_motion": "Ge 63%, Zr 36%"}, {"frequency_cm-1": 113, "symmetry": "E2g", "allowed_in": "Raman", "gruneisen_parameter": null, "slope_cm-1_per_GPa": null, "kinetic_energy_and_motion": "Ge 51%, Co 49%; stretches Ge–Ge"}, {"frequency_cm-1": 115, "symmetry": "E1g", "allowed_in": "Raman", "gruneisen_parameter": null, "slope_cm-1_per_GPa": null, "kinetic_energy_and_motion": "Ge 67%, Co 33%"}, {"frequency_cm-1": 115, "symmetry": "A2u", "allowed_in": "infrared", "gruneisen_parameter": null, "slope_cm-1_per_GPa": null, "kinetic_energy_and_motion": "Ge 52%, Zr 35%"}, {"frequency_cm-1": 141, "symmetry": "E1g", "allowed_in": "Raman", "gruneisen_parameter": null, "slope_cm-1_per_GPa": null, "kinetic_energy_and_motion": "Co 67%, Ge 33%; stretches Co–Ge"}, {"frequency_cm-1": 143, "symmetry": "E2u", "allowed_in": "neither Raman nor infrared", "gruneisen_parameter": null, "slope_cm-1_per_GPa": null, "kinetic_energy_and_motion": "Co 100%; stretches Co–Ge"}, {"frequency_cm-1": 154, "symmetry": "E1u", "allowed_in": "infrared", "gruneisen_parameter": null, "slope_cm-1_per_GPa": null, "kinetic_energy_and_motion": "Ge 58%, Co 32%; stretches Co–Ge"}, {"frequency_cm-1": 161, "symmetry": "E1u", "allowed_in": "infrared", "gruneisen_parameter": null, "slope_cm-1_per_GPa": null, "kinetic_energy_and_motion": "Ge 69%, Co 29%"}, {"frequency_cm-1": 177, "symmetry": "B1g", "allowed_in": "neither Raman nor infrared", "gruneisen_parameter": null, "slope_cm-1_per_GPa": null, "kinetic_energy_and_motion": "Ge 78%, Co 22%"}, {"frequency_cm-1": 194, "symmetry": "E2g", "allowed_in": "Raman", "gruneisen_parameter": null, "slope_cm-1_per_GPa": null, "kinetic_energy_and_motion": "Ge 99%; stretches Ge–Ge"}, {"frequency_cm-1": 202, "symmetry": "E1u", "allowed_in": "infrared", "gruneisen_parameter": null, "slope_cm-1_per_GPa": null, "kinetic_energy_and_motion": "Ge 53%, Zr 40%"}, {"frequency_cm-1": 233, "symmetry": "A1g", "allowed_in": "Raman", "gruneisen_parameter": null, "slope_cm-1_per_GPa": null, "kinetic_energy_and_motion": "Co 96%; stretches Co–Ge"}, {"frequency_cm-1": 240, "symmetry": "E2g", "allowed_in": "Raman", "gruneisen_parameter": null, "slope_cm-1_per_GPa": null, "kinetic_energy_and_motion": "Ge 50%, Co 50%; stretches Co–Ge"}, {"frequency_cm-1": 245, "symmetry": "B1g", "allowed_in": "neither Raman nor infrared", "gruneisen_parameter": null, "slope_cm-1_per_GPa": null, "kinetic_energy_and_motion": "Ge 100%; stretches Co–Ge"}, {"frequency_cm-1": 262, "symmetry": "A2u", "allowed_in": "infrared", "gruneisen_parameter": null, "slope_cm-1_per_GPa": null, "kinetic_energy_and_motion": "Ge 91%; stretches Co–Ge"}, {"frequency_cm-1": 275, "symmetry": "E1g", "allowed_in": "Raman", "gruneisen_parameter": null, "slope_cm-1_per_GPa": null, "kinetic_energy_and_motion": "Co 100%"}, {"frequency_cm-1": 280, "symmetry": "A2u", "allowed_in": "infrared", "gruneisen_parameter": null, "slope_cm-1_per_GPa": null, "kinetic_energy_and_motion": "Ge 55%, Zr 45%"}, {"frequency_cm-1": 284, "symmetry": "E1u", "allowed_in": "infrared", "gruneisen_parameter": null, "slope_cm-1_per_GPa": null, "kinetic_energy_and_motion": "Co 92%"}, {"frequency_cm-1": 303, "symmetry": "A1g", "allowed_in": "Raman", "gruneisen_parameter": null, "slope_cm-1_per_GPa": null, "kinetic_energy_and_motion": "Ge 96%; stretches Ge–Ge"}, {"frequency_cm-1": 307, "symmetry": "A2u", "allowed_in": "infrared", "gruneisen_parameter": null, "slope_cm-1_per_GPa": null, "kinetic_energy_and_motion": "Ge 53%, Co 47%; stretches Co–Ge"}, {"frequency_cm-1": 333, "symmetry": "B2u", "allowed_in": "neither Raman nor infrared", "gruneisen_parameter": null, "slope_cm-1_per_GPa": null, "kinetic_energy_and_motion": "Co 100%"}, {"frequency_cm-1": 361, "symmetry": "B1g", "allowed_in": "neither Raman nor infrared", "gruneisen_parameter": null, "slope_cm-1_per_GPa": null, "kinetic_energy_and_motion": "Co 78%, Ge 22%; stretches Co–Ge"}], "bulk_modulus_GPa": 186, "percent_change_of_axes_for_1_percent_of_volume": {"a": 0.39, "c": 0.22}}, "ground_state": {"method": "r²SCAN", "program": "dft", "energy_above_hull_meV_per_atom": 60, "magnetic_order": "none"}, "notes_on_the_results": {"notes": ["If it's really a metal, free electrons largely hide the infrared lines.", "An imaginary frequency means that in r²SCAN the crystal would distort along that vibration. Moving the atoms along the vibration at 61i cm⁻¹ would lower the space group to P-31m.", "No shift counts as a value, since the structure is unstable as calculated.", "Its harmonic spectrum, by frozen waves, has a mode of 63i cm⁻¹ at A, so the crystal may distort at 0 K, and all of this is for the undistorted structure."]}, "run_times": {"this_property": ["r²SCAN relaxation in a fixed cell, 5 runs (13 atoms, 700 k-points): from 7 s (1 step) to 17 s (3 steps) on 16 vCPUs, summing to 55 s.", "r²SCAN DFPT Γ-point phonons with their ground state, 3 runs (13 atoms, 700 k-points): 28 to 37 min each on 16 vCPUs (AMD EPYC), summing to 1.7 h.", "Together these used 27 vCPU-hours."]}}